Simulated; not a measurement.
{"formula": "Cd2SeS", "space_group": "P3m1", "property": "spin–orbit splittings at the band edges", "method": {"name": "r²SCAN with spin–orbit coupling", "program": "dft", "known_error": "In our tests on 11 semiconductors with no atom heavier than tellurium, r²SCAN's split-off energies were typically 5% under the measured ones (in Carrier and Wei, arXiv:cond-mat/0403409), while its gaps are usually too narrow, and its spin splittings have had only one test against measurement (Sakano et al., arXiv:1205.3005)."}, "notes": ["The bands, and so the gap, were made self-consistent with spin–orbit coupling, with no atom moved.", "The remaining notes are on the crystal's structure and ground state.", "The gap in r²SCAN+rVV10 is typically 20 to 30% too narrow, by our tests."], "values": {"r²SCAN_gap_without_the_coupling_eV": 1.25, "r²SCAN_gap_with_the_coupling_eV": 1.15, "valence_top_at": "Γ", "conduction_bottom_at": "Γ", "valence_split_off_energy_eV": 0.25, "valence_spin_splitting_meV": 0, "valence_spin_splitting_coefficient_α_eV_Å": "under 0.05", "conduction_spin_splitting_meV": 0, "conduction_spin_splitting_coefficient_α_eV_Å": "under 0.05"}, "structure": {"cell": {"a": 4.228, "c": 6.894}, "sites": [["Cd", "1a", 0, 0, 0], ["Cd", "1b", "1/3", "2/3", 0.4784], ["Se", "1a", 0, 0, 0.6159], ["S", "1b", "1/3", "2/3", 0.1107]], "relaxed_in": "r²SCAN+rVV10", "starting_structure": "a calculated one from the Materials Project"}, "ground_state": {"method": "r²SCAN+rVV10", "program": "dft", "energy_above_hull_meV_per_atom": 7, "magnetic_order": "none"}, "notes_on_the_results": {"notes": ["Without the coupling, the valence edge at Γ has three levels within 189 meV. With it, the second pair of levels there lies 124 meV lower than the first, and the third 359 meV lower. That fits one threefold level which the crystal field has split, with a split-off energy of 247 meV, though the levels' orbitals weren't examined.", "Without the coupling, the conduction edge isn't a threefold level that lies clear of the other bands, so it gets no split-off energy.", "Spins at the valence edge: the band's two branches lie within 1 meV of each other. Near Γ they have no splitting that is linear in k, or one with a coefficient under 0.05 eV Å.", "Spins at the conduction edge: the band's two branches lie within 1 meV of each other. Near Γ they have no splitting that is linear in k, or one with a coefficient under 0.05 eV Å."]}, "run_times": {"this_property": ["r²SCAN single point, 2 runs (4 atoms): 5 s (450 k-points) and 6 s (144 k-points) on 4 vCPUs.", "r²SCAN single point with band energies, 2 runs (4 atoms, 144 k-points): 5 s (bands at 69 k-points) and 5 s (bands at 3 k-points) on 4 vCPUs.", "r²SCAN+SOC single point with band energies (4 atoms, 144 k-points, with a search for the band edges): 42 s on 16 vCPUs (Intel Xeon).", "Together these used 13 vCPU-minutes."]}}